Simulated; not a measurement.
{"material": "amorphous Hf₅₀La₅₀ oxide", "family": "optical oxide films and glasses", "design": {"base": "Hf", "second": "La", "second_percent": 50, "third": null, "third_percent": 0, "fourth": null, "fourth_percent": 0}, "nominal_atomic_percent": {"Hf": 18.18, "La": 18.18, "O": 63.64}, "method": "One cell of this glass, which learned potentials quenched from the melt and DFT then relaxed. One cell's values scatter about the glass's. Springs kept the hot anions from pairing. So fast a quench leaves more disorder than a real glass has, and the composition may really crystallise or unmix. VASP then calculated the cells in r²SCAN+rVV10 at one k-point, without spin. A cell counts as relaxed if no force is over 0.15 eV/Å. A learned potential proposes how the ions follow a strain or a field, and directions in which it slides are pinned. That can leave one cell's modulus a fifth too high. The moduli are Voigt's averages, an upper bound. Neighbours are counted within 1.32 times the cation's usual distance to its three nearest anions, and their means are over the cations. The mean bond length averages each kind of bond's median. The formation energy is from the elements' crystals and molecules, whose runs had their own cutoff and k-meshes, with no correction. The electrons' responses are plain r²SCAN's. The spectrum is of independent electrons on a finer mesh, with the empty bands raised by HSE06's shift. Tauc's line is fitted where α is 30,000 to 200,000 per cm, and no gap is given where it ends well below the cells' lowest transitions. The index is at 633 nm, from ε∞ in a finite field, with that spectrum's dispersion.", "check_against_measurements": {"summary": "Against measurements on dense films and bulk glasses of oxides and oxynitrides, this method's mean error, and its root-mean-square error in a change, were: density 1% low and 5% (45 cases); Young's modulus 18% low and 21% (29 cases); index 1% high and 3% (34 cases); dielectric constant κ 3% low and 37% (76 cases); Tauc gap 13% low and 23% (31 cases, and 1 with no value). Over amorphous materials of all sorts, they were 1% high and 2% for 50 bond lengths, and 1% high and 13% for 53 coordination numbers. No formation energy or thermal conductivity was compared.", "properties": {"density": {"bar": "met", "least_change_taken_as_resolved": "12%"}, "Young's modulus": {"bar": "missed, with an error in a change of 21% (23% among films), against a bar of 11% and 64% for predicting no change", "least_change_taken_as_resolved": "26%"}, "refractive index": {"bar": "missed, with an error in a change of 4.1% among films, against a bar of 3.5% and 19% for predicting no change", "least_change_taken_as_resolved": "7%"}, "dielectric constant κ": {"bar": "missed, with an error in a change of 37% (45% among films), against a bar of 15% and 90% for predicting no change", "least_change_taken_as_resolved": "57%"}, "Tauc gap": {"bar": "missed, with an error in a change of 23%, against a bar of 9% and 39% for predicting no change", "least_change_taken_as_resolved": "26%"}, "mean bond length": {"bar": "missed, with an error in a change of 2.7% among films, against a bar of 2% and 22% for predicting no change", "least_change_taken_as_resolved": "4%"}, "mean coordination number": {"bar": "missed, with an error in a change of 13% (15% among films), against a bar of 10% and 69% for predicting no change", "least_change_taken_as_resolved": "17%"}}}, "known_limit": "In the comparison with measurements, five of nine films with much La or Zr had a calculated κ of 1.6 to 1.8 times the measured one, though two of LaLuO₃ had a third too little. So a rise in κ that comes from adding either may not be real.", "atoms_in_the_cell": {"Hf": 18, "La": 18, "O": 63}, "density_g_per_cm3": 7.449, "youngs_modulus_gpa": 110.608, "mean_coordination": 6.5, "mean_bond_length_angstrom": 2.298, "formation_energy_ev_per_atom": -3.764, "static_dielectric_constant": 20.73, "refractive_index": 2.031, "tauc_gap_ev": 5.508, "bulk_modulus_gpa": 104.085, "shear_modulus_gpa": 41.805, "electronic_dielectric_constant": 4.01, "hse06_gap_between_levels_at_gamma_ev": 5.32, "failures": [], "structure_from_the_learned_potential": {"cubic_cell_side_angstrom": 11.457, "positions_angstrom": {"Hf": [[7.236, 7.558, 3.04], [0.113, 9.019, 7.598], [7.851, 4.441, 2.78], [5.52, 3.536, 0.538], [6.468, 1.279, 2.48], [3.279, 4.381, 9.924], [6.605, 10.719, 4.609], [2.922, 9.157, 10.266], [0.362, 0.886, 6.161], [3.658, 7.033, 7.93], [8.513, 0.136, 8.128], [9.032, 5.662, 0.212], [9.005, 10.523, 1.537], [1.709, 4.005, 6.434], [8.837, 8.464, 9.383], [0.604, 0.412, 3.049], [2.352, 1.018, 8.862], [1.242, 7.293, 4.937]], "La": [[5.068, 1.789, 6.469], [9.073, 2.241, 0.341], [6.235, 8.703, 7.188], [0.689, 6.36, 9.594], [2.898, 10.101, 6.157], [2.409, 1.859, 0.648], [8.809, 2.197, 5.24], [5.624, 7.06, 11.027], [10.788, 3.042, 8.795], [4.796, 5.1, 5.119], [9.534, 5.917, 6.641], [11.249, 10.967, 10.393], [3.724, 9.52, 2.14], [11.444, 8.101, 1.588], [11.392, 4.23, 3.274], [7.065, 3.797, 8.781], [9.688, 9.738, 4.72], [5.844, 0.267, 10.478]], "O": [[9.551, 9.47, 11.261], [9.415, 1.036, 9.74], [2.165, 11.345, 1.908], [1.774, 0.423, 4.749], [7.967, 7.09, 10.598], [4.733, 9.343, 11.185], [1.328, 2.258, 7.543], [6.848, 1.309, 8.259], [10.866, 7.753, 5.79], [3.685, 0.411, 7.569], [0.141, 4.983, 7.52], [10.02, 1.236, 7.136], [2.04, 5.482, 5.052], [4.97, 1.501, 0.967], [1.785, 7.864, 6.962], [0.121, 10.209, 5.939], [8.157, 11.221, 3.322], [2.073, 8.666, 0.636], [0.804, 2.284, 2.304], [8.107, 7.582, 7.663], [10.546, 0.766, 4.511], [7.091, 4.843, 0.792], [6.773, 5.775, 3.95], [3.0, 5.059, 7.93], [8.012, 10.962, 6.199], [3.718, 9.063, 8.337], [0.288, 3.035, 5.333], [5.447, 10.965, 2.963], [1.082, 11.092, 7.939], [7.167, 8.73, 4.723], [9.736, 4.189, 1.534], [1.319, 4.262, 10.196], [9.959, 10.034, 8.439], [0.257, 6.639, 3.297], [10.421, 0.433, 1.069], [3.66, 2.437, 9.626], [5.118, 10.473, 5.871], [6.476, 1.383, 4.599], [7.412, 10.0, 9.078], [10.773, 6.593, 11.441], [10.993, 10.099, 2.777], [8.222, 2.369, 2.636], [8.586, 6.325, 2.15], [0.981, 8.914, 9.497], [3.103, 6.837, 10.017], [2.386, 8.656, 4.096], [2.807, 11.183, 10.395], [7.459, 0.229, 0.823], [9.197, 4.215, 10.235], [6.773, 2.454, 10.794], [5.305, 4.758, 10.249], [5.915, 3.368, 2.585], [8.93, 3.811, 7.355], [3.436, 3.244, 5.702], [3.537, 3.984, 0.524], [5.499, 7.068, 8.695], [6.014, 3.934, 6.677], [10.444, 7.476, 8.504], [9.234, 4.35, 4.356], [4.541, 7.176, 6.135], [5.645, 7.83, 1.966], [0.804, 1.565, 10.24], [8.806, 8.777, 2.522]]}}, "structure_relaxed_by_dft": {"cubic_cell_side_angstrom": 11.443, "positions_angstrom": {"Hf": [[7.217, 7.549, 3.047], [0.112, 9.012, 7.581], [7.835, 4.442, 2.775], [5.505, 3.53, 0.544], [6.457, 1.263, 2.467], [3.264, 4.4, 9.935], [6.598, 10.703, 4.604], [2.924, 9.142, 10.243], [0.359, 0.896, 6.139], [3.645, 7.005, 7.897], [8.511, 0.134, 8.123], [9.013, 5.662, 0.21], [9.0, 10.503, 1.537], [1.716, 3.998, 6.43], [8.829, 8.466, 9.375], [0.585, 0.418, 3.022], [2.361, 1.019, 8.852], [1.256, 7.29, 4.924]], "La": [[5.074, 1.759, 6.468], [9.062, 2.239, 0.343], [6.224, 8.678, 7.175], [0.676, 6.356, 9.593], [2.891, 10.102, 6.156], [2.4, 1.868, 0.633], [8.792, 2.201, 5.243], [5.625, 7.049, 11.012], [10.783, 3.033, 8.779], [4.791, 5.053, 5.086], [9.521, 5.91, 6.625], [11.252, 10.953, 10.39], [3.727, 9.51, 2.133], [0.005, 8.096, 1.594], [11.371, 4.231, 3.276], [7.053, 3.805, 8.772], [9.66, 9.731, 4.718], [5.807, 0.258, 10.443]], "O": [[9.546, 9.456, 11.242], [9.411, 1.039, 9.729], [2.147, 11.329, 1.894], [1.77, 0.424, 4.741], [7.95, 7.091, 10.59], [4.74, 9.355, 11.153], [1.354, 2.246, 7.524], [6.853, 1.329, 8.241], [10.857, 7.754, 5.769], [3.776, 0.376, 7.666], [0.151, 4.983, 7.517], [10.015, 1.231, 7.132], [2.031, 5.463, 5.04], [4.945, 1.504, 0.962], [1.786, 7.847, 6.951], [0.11, 10.207, 5.925], [8.133, 11.21, 3.301], [2.084, 8.63, 0.625], [0.799, 2.296, 2.299], [8.105, 7.565, 7.653], [10.527, 0.776, 4.486], [7.072, 4.845, 0.787], [6.762, 5.775, 3.957], [2.986, 5.026, 7.925], [8.01, 10.966, 6.188], [3.72, 9.032, 8.32], [0.277, 3.028, 5.337], [5.436, 10.943, 2.959], [1.127, 11.073, 7.892], [7.182, 8.718, 4.733], [9.706, 4.192, 1.542], [1.308, 4.256, 10.214], [9.954, 10.031, 8.428], [0.273, 6.623, 3.29], [10.429, 0.435, 1.08], [3.642, 2.436, 9.664], [5.104, 10.46, 5.855], [6.472, 1.373, 4.591], [7.397, 9.992, 9.07], [10.751, 6.602, 11.432], [10.954, 10.088, 2.76], [8.202, 2.364, 2.624], [8.558, 6.321, 2.143], [0.986, 8.915, 9.477], [3.096, 6.806, 9.992], [2.386, 8.664, 4.084], [2.754, 11.155, 10.396], [7.445, 0.213, 0.81], [9.19, 4.23, 10.216], [6.772, 2.455, 10.796], [5.29, 4.752, 10.244], [5.907, 3.372, 2.59], [8.92, 3.808, 7.344], [3.435, 3.216, 5.702], [3.527, 4.008, 0.555], [5.49, 7.039, 8.671], [6.008, 3.919, 6.664], [10.431, 7.478, 8.499], [9.208, 4.358, 4.361], [4.531, 7.145, 6.111], [5.627, 7.818, 1.964], [0.802, 1.57, 10.208], [8.788, 8.76, 2.518]]}}, "run_times": ["melt and quench on the learned potential PET-MAD-S 1.6, 6 runs (99 atoms): 11,687 to 22,250 s each on 4 vCPUs (AMD EPYC).", "r²SCAN+rVV10 relaxation in VASP, 6 runs (99 atoms): 528 to 6,086 s each on 16 vCPUs (AMD EPYC, Intel Xeon).", "r²SCAN response to a field in VASP, 4 runs (99 atoms): 1,940 to 4,527 s each on 16 vCPUs (AMD EPYC, Intel Xeon).", "r²SCAN+rVV10 force constants in VASP, 4 runs (99 atoms): 1,030 to 1,768 s each on 16 vCPUs (AMD EPYC, Intel Xeon).", "r²SCAN+rVV10 elastic constants in VASP, 6 runs (99 atoms): 1,671 to 4,473 s each on 16 vCPUs (AMD EPYC, Intel Xeon).", "HSE06 levels in VASP, 4 runs (99 atoms): 299 to 805 s each on 16 vCPUs (AMD EPYC, Intel Xeon).", "r²SCAN optical spectrum in VASP, 4 runs (99 atoms): 818 to 1,587 s each on 16 vCPUs (AMD EPYC, Intel Xeon)."]}